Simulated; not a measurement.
{"step": "SiH2Cl2* → SiHCl2* + H*", "face": "CoSi₂(110)", "about": "Part of a network of reactions for the thermal atomic layer deposition of CoSi2 on itself. The slab was cut from the crystal at rev-vdW-DF2's lattice (a = 5.349 Å), and is 7.6 Å thick, with its lowest 60% of atoms held and Co and Si outermost. In rev-vdW-DF2 its surface energy is 16% above that of the lowest face that was tried, (111), at chemical potentials midway between those of the film's equilibria with its two neighbouring solids. In rev-vdW-DF2's tests of this slab with Cl, CO and an adatom, a finer k-mesh than the energies' moved an energy of adsorption by up to 0.03 eV (1.8%), a wider cell (where the site was the same) by 0.02 eV (1.3%), and more held layers by 0.03 eV (1.8%), where the percentages are of those energies' mean size.", "method": "Plane-wave PAW DFT in our DFT code. rev-vdW-DF2 made the structures and vibrations, from starts that learned potentials proposed, and r²SCAN+rVV10, optB88-vdW and RPBE are single points on those structures. optB88-vdW is close kin to rev-vdW-DF2, so their agreement shows little, and RPBE has no dispersion, so it binds large fragments too weakly. A star marks what is adsorbed. Each fragment is alone in its cell on a clean face, where a film that grows is crowded and rough. Energies are electronic, with no zero-point energy unless they say so. The slab is Co30Si60, with its lowest 54 atoms held, in a cell of 1.21 nm² by 25 Å, with a dipole correction. Its k-mesh is 2×2 shifted for structures and 3×3 shifted for energies, which are extrapolated from a Gaussian smearing of 0.2 eV. Each energy had a search for lower electronic states. rev-vdW-DF2's also tested for a magnet, and the other methods have spin only where it found one. Wavenumbers are with the slab held still, so by the reduced mass the stretch of a bond to one of its atoms is too low, by up to about half where that atom is much the lighter. Reactants and products are each at their lowest found, and apart, from runs that aren't among those timed here. For a metal complex that any cycle doses, a whole silane, H2, O2, O3 and N2O, that is only among the forms in which it lands from the gas. Free molecules and solids were relaxed in rev-vdW-DF2 too, in cells and meshes of their own, and each method has one cutoff for them and the slab. Atoms count as bonded within 1.22 times the sum of their covalent radii plus 0.1 Å, and hollows of different stacking aren't told apart.", "search": "The learned potential PET-MAD began 18 scans and 40 guesses with the bonds half made, and refined the lowest, which it also tried at 24 other places. Another learned potential climbed from 32 copies of the lowest tops. DFT tried 2 of the lowest paths, and a lower one may exist. Moves between sites and conformers are taken to be faster than the step. One calculator jumped between all these structures, which is the likely cause of any warning on its trajectory's energy.", "known_errors": ["Against 15 barriers of small molecules on Ru, Rh, Ir and NiAl, derived from measurements (three are those of functionals that match molecular beams, one of them RPBE), the mean absolute error was 0.41 eV (46% of the mean size) in rev-vdW-DF2, 0.50 (55%) in r²SCAN+rVV10, 0.35 (39%) in optB88-vdW and 0.16 (18%) in RPBE. On average rev-vdW-DF2 put the 7 from the gas 0.56 eV (77%) too low, the 5 splittings on the surface 0.29 eV (31%) too low and the 3 recombinations 0.28 eV (22%) too high. In rev-vdW-DF2, 29 differences between them of over 0.2 eV (0.87 on average) were 58% off, and 86% had the right sign. So rev-vdW-DF2 missed our pass mark (0.2 eV and 25%, with differences under 50% off and 85% right in sign). RPBE met it. Trends between faces are barely tested. No measured case had a halogen, a precursor or a large ligand, or was on Mo or a silicide.", "A random 162 steps were searched again on PET-MAD alone, about three times as hard and from another seed. In rev-vdW-DF2 its top was over 0.1 eV lower (about 14% of a typical barrier) in 24, and that much higher in 11. Only 10 of the lower ones were converged saddles that lead to the products, and those were at most 0.5 eV lower.", "As a test of the program alone, VASP made r²SCAN+rVV10 single points on the same structures for 1099 steps of smaller fragments without spin. Its barriers differed from our DFT code's by a mean 0.004 eV (0.6% of their mean size), and by at most 0.03."], "outcome": "The top is a saddle that was converged on DFT's forces, with a negative curvature along its mode. DFT relaxations from its two sides gave the structures before and after it. Those could stop at 0.05 eV/Å, so either may be a shelf and no true minimum. The saddle's mode hardly changes the reacting Si–H distance, so it's mainly another motion, such as a turn, a slide or an approach to the slab.", "top_above_the_reactants_eV": {"rev-vdW-DF2": -0.06, "r²SCAN+rVV10": -0.14, "optB88-vdW": -0.02, "RPBE": 0.01, "range": "0.15 eV, of values near zero (0.12 eV without RPBE)"}, "top_above_the_free_molecule_eV": {"rev-vdW-DF2": -0.49, "r²SCAN+rVV10": -0.61, "optB88-vdW": -0.53, "RPBE": 0.19, "range": "0.80 eV, 176% of their mean size (0.12 eV without RPBE)", "signs": "differ, but only by RPBE's"}, "reaction_energy_eV": {"rev-vdW-DF2": -0.88, "r²SCAN+rVV10": -1.17, "optB88-vdW": -0.73, "RPBE": -0.7, "range": "0.47 eV, 54% of their mean size (0.44 eV without RPBE)", "signs": "agree"}, "rates": {"about": "By transition-state theory, at kT/h over the highest in free energy of the top and the two sides, with no tunnelling, diffusion or count of equivalent paths. Where two fragments meet, a constant is per site, and is to be multiplied by both coverages. The adsorbate's atoms vibrate harmonically on a rigid slab, with imaginary modes and those under 50 cm⁻¹ raised to that, which understates the entropy of what is loosely bound.", "°C": [200, 300, 400], "forward": {"rev-vdW-DF2_zero_point_change_to_the_top_eV": -0.03, "rev-vdW-DF2_prefactor_over_the_top_at_300_°C_per_s": "1.3e+12", "log10_rate_constant_per_s": {"rev-vdW-DF2": [13.0, 12.9, 12.8], "r²SCAN+rVV10": [13.0, 13.1, 13.1], "optB88-vdW": [12.6, 12.6, 12.5], "RPBE": [12.3, 12.2, 12.2], "range": [0.7, 0.9, 0.9], "range_without_RPBE": [0.4, 0.5, 0.6]}}, "backward": {"rev-vdW-DF2_zero_point_change_to_the_top_eV": 0.03, "rev-vdW-DF2_prefactor_over_the_top_at_300_°C_per_s": "1.5e+13", "log10_rate_constant_per_s": {"rev-vdW-DF2": [4.1, 5.8, 6.9], "r²SCAN+rVV10": [1.1, 3.4, 5.1], "optB88-vdW": [5.4, 6.8, 7.8], "RPBE": [5.3, 6.7, 7.7], "range": [4.3, 3.4, 2.7], "range_without_RPBE": [4.3, 3.4, 2.7]}}, "from_the_gas": {"about": "Of an ideal gas that is trapped at every collision, and then either leaves or takes this step, on 15 sites a nm².", "collisions_per_site_and_s_at_10_Pa": [8000.0, 7300.0, 6700.0], "log10_chance_per_collision": {"rev-vdW-DF2": [0.0, -0.2, -0.4], "r²SCAN+rVV10": [0.0, -0.1, -0.1], "optB88-vdW": [0.0, -0.1, -0.3], "RPBE": [-6.2, -5.7, -5.3], "range": [6.2, 5.6, 5.2], "range_without_RPBE": [0.0, 0.1, 0.3]}}}, "in_rev-vdW-DF2": {"apart": {"SiH2Cl2*": "Cl to 1 Co", "SiHCl2*": "Si to 1 Co and 1 Si; H to 1 Co", "H*": "H to 1 Co and 1 Si"}, "along_the_path": {"before": {"eV_against_the_top_on_the_structures_mesh": -0.01, "parting_Si2–H4_Å": 1.53, "bonded": "H to 1 Co"}, "top": {"eV_against_the_top_on_the_structures_mesh": 0.0, "parting_Si2–H4_Å": 1.56, "bonded": "H to 1 Co"}, "after": {"eV_against_the_top_on_the_structures_mesh": -0.65, "parting_Si2–H4_Å": 2.4, "bonded": "Si to 1 Co; H to 1 Co and 1 Si"}}, "at_the_top": {"bonds_to_the_slab_Å": {"H4–Co(s)": [1.65]}, "own_bonds_Å": {"Cl1–Si2": 2.05, "Si2–H3": 1.48, "Si2–H4": 1.56, "Si2–Cl5": 2.05}, "bader_charge_e": -0.04, "bader_charges_e": {"Cl1": -0.74, "Si2": 2.66, "H3": -0.61, "H4": -0.6, "Cl5": -0.74}, "work_function_eV": {"clean": 5.09, "with_it": 4.86}, "d_band_centre_of_the_bonded_atoms_when_clean_eV": -1.17, "largest_move_of_a_slab_atom_Å": 0.13, "wavenumbers_cm-1": "72i 10i 30 39 93 133 186 368 478 560 669 771 1053 1846 2187", "structure_Å": "Cl1 0.00 0.00 3.30; Si2 0.63 1.93 3.01; H3 1.69 2.19 4.02; H4 1.44 2.20 1.71; Cl5 -0.89 3.25 3.38; Co(s) 0.99 2.05 0.13"}}, "notes": ["SiH2Cl2* is taken as it lands from the gas, with no full bond from its Si to the slab. A form with one may be much lower, and may be the one in which it lands on another face.", "In RPBE the reactant lies above the free molecule at this structure, so that method's rates here mean little.", "In rev-vdW-DF2, r²SCAN+rVV10 the top lies below the reactants or the products, so the barrier is only the rise to the higher of those."], "doubts": ["Some of these results are doubtful; see the notes after them."], "notes_on_the_results": {"doubts": ["On PET-MAD the molecule broke as it landed in 38 of 112 tries, so it probably also has a faster way to split than this one."]}, "run_times": ["a search for a fragment's poses with the learned potential PET-MAD (95 atoms): 604 s on 16 vCPUs (AMD EPYC).", "a search for a step's saddles with the learned potential PET-MAD (95 atoms): 2,087 s on 16 vCPUs (AMD EPYC).", "rev-vdW-DF2 search for a saddle and its ends in our DFT code, with the learned potential PET-MAD choosing the steps, 2 runs (95 atoms): 396 to 702 s each on 16 vCPUs (AMD EPYC, Intel Xeon).", "rev-vdW-DF2 relaxation of a slab in our DFT code (90 atoms): 25 s on 16 vCPUs (AMD EPYC).", "rev-vdW-DF2 single point on a slab in our DFT code, with a search for lower electronic states, 3 runs (90 to 95 atoms): 59 to 470 s each on 16 vCPUs (AMD EPYC, Intel Xeon).", "r²SCAN+rVV10 single point on a slab in our DFT code, with a search for lower electronic states, 2 runs (90 to 95 atoms): 132 to 229 s each on 16 vCPUs (AMD EPYC).", "optB88-vdW single point on a slab in our DFT code, with a search for lower electronic states, 2 runs (90 to 95 atoms): 73 to 154 s each on 16 vCPUs (Intel Xeon).", "RPBE single point on a slab in our DFT code, with a search for lower electronic states, 2 runs (90 to 95 atoms): 38 to 54 s each on 16 vCPUs (AMD EPYC, Intel Xeon).", "searches for saddles and their ends with a learned potential, and not DFT (95 atoms): 28 s on one shared H100.", "rev-vdW-DF2 force constants of an adsorbate by finite differences in our DFT code (95 atoms): 1,196 s on 16 vCPUs (Intel Xeon)."]}